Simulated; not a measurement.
{"formula": "SrHAsO4·H2O", "space_group": "Pbca", "property": "band gap", "method": {"name": "HSE06, without phonons or spin–orbit coupling, but for the values that name the coupling", "program": "dft"}, "notes": ["HSE06's band edges were sought on its k-mesh, at points where the ground state's bands lie at or near their edges, and where its own levels pointed to a narrower gap. So a place that symmetry doesn't fix is usually taken from those bands, and is only rough.", "Coordinates of k are in the reciprocal axes of the conventional cell."], "values": {"band_gap_eV": 6.16, "gap_type": "indirect, but nearly direct", "valence_top_at": "near k = (0, 0.21, 0)", "conduction_bottom_at": "Γ", "least_direct_gap_eV": 6.17, "least_direct_gap_at": "Γ", "band_gap_with_spin_orbit_eV": 6.16}, "structure": {"cell": {"a": 7.465, "b": 8.442, "c": 14.212}, "sites": [["Sr", "8c", 0.1356, 0.1779, 0.0832], ["H", "8c", 0.055, 0.6681, 0.6223], ["H", "8c", 0.1025, 0.6021, 0.7222], ["H", "8c", 0.2271, 0.7523, 0.3052], ["As", "8c", 0.1443, 0.0532, 0.3872], ["O", "8c", 0.0136, 0.6591, 0.0566], ["O", "8c", 0.0749, 0.6198, 0.8421], ["O", "8c", 0.1386, 0.5982, 0.6556], ["O", "8c", 0.1716, 0.5417, 0.4535], ["O", "8c", 0.1975, 0.1612, 0.2847]], "relaxed_in": "r²SCAN", "starting_structure": "a measured one from the Crystallography Open Database"}, "ground_state": {"method": "r²SCAN", "program": "dft", "energy_above_hull_meV_per_atom": 0, "band_gap_eV": 4.94, "magnetic_order": "none"}, "notes_on_the_results": {"notes": ["At their nearest, the two edges' k-points lie 0.16 Å⁻¹ apart.", "Spin–orbit coupling doesn't change the gap in r²SCAN on this structure, and so is taken not to change HSE06's."], "on_the_method": {"known_error": "In our tests on 19 crystals other than halides to which it gave over 6 eV, HSE06 missed the measured gap, mostly an edge of absorption, by 0.65 eV on average, and was usually too narrow."}}, "run_times": {"this_property": ["HSE06 single point with band energies (80 atoms, 8 k-points, bands at 6 k-points): 60 s on 32 vCPUs (Intel Xeon).", "r²SCAN+SOC single point with band energies (80 atoms, 12 k-points, with a search for the band edges over many further k-points): 2.3 min on 16 vCPUs (Intel Xeon).", "Together these used 69 vCPU-minutes.", "Of these, the runs added for a study of the band edges with spin–orbit coupling (methods run: r²SCAN+SOC) used 37 vCPU-minutes.", "A calculation may also rest on runs that weren't added for it."]}}